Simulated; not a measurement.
{"formula": "CaMg2NpO6", "space_group": "R3", "property": "orbital make-up of the electronic states", "method": {"name": "r²SCAN+U (U = 1 eV on Np), with Löwdin's projections of the states", "program": "dft", "known_error": "We haven't tested it with a U on an f shell, and without a U another choice of orbitals often changes a share by 10 to 60% of itself, and typically moves a centre by 0.1 eV, or by 0.3 for an early metal's d and 0.7 for a metal's p."}, "notes": ["The DFT code projects the states on free atoms' orbitals, made orthogonal by Löwdin's method, and our own script averages over energy, so counts and shares are approximate.", "A shell's centre is the mean energy of the middle 80% of its filled states, over all its element's atoms, and its marks are the means around their 10% and 90% points. Its count includes its share of the bonds, so a formally empty shell has one too.", "What a shell has below the lowest energy that is counted, as in the 2s bands of N, O and F, is left out, so its count can be short.", "Energies are from the valence-band top, and states are counted down to −12 eV. A shell may have gaps between its marks, so its centre is a mean and needn't be a level. Weight in a distant band can pull a mark far out, and the centre too.", "The U lowers the filled states of the shell that it acts on and raises the empty ones, so these figures depend on its size.", "In reality the 5f states of Np are much changed by spin–orbit coupling and by correlation, which are left out, so their figures are only a rough guide.", "The shares of the highest filled and the lowest empty state are means over any states that are degenerate with them. Those within 0.3 eV can differ, since a flatter band nearby can outweigh that state.", "The rest of the states lies in shells that aren't named, such as most elements' outer s, or in no orbital, as between the atoms. Most metals' empty p shells aren't projected on, so their neighbours' counts and shares take in part of that weight.", "The empty d shell of Ca is projected on for the shares, and not for the counts.", "The d shells of Ca and Np are wide enough to take in part of the neighbours' states, so their weight in the filled states can be too high.", "The remaining notes are on the crystal's structure and ground state.", "The ground state's moments on neptunium are the spins alone, without the orbital moments that spin–orbit coupling brings. The real moments on neptunium, and their order, may be quite different, or they may vanish.", "With spin–orbit coupling a gap in r²SCAN+U is usually too narrow, so it needn't be nearer the real one than the gap without.", "r²SCAN+U can choose the wrong magnetic order, or give one to a crystal that really has none."], "caution": "The crystal's structure or ground state is in some doubt; see the notes after the results.", "structure": {"cell": {"a": 5.429, "c": 14.565}, "sites": [["Ca", "3a", 0, 0, 0], ["Mg", "3a", 0, 0, 0.2095], ["Mg", "3a", 0, 0, 0.7221], ["Np", "3a", 0, 0, 0.515], ["O", "9b", -0.0024, 0.3171, 0.1157], ["O", "9b", 0.0679, 0.7055, 0.2741]], "relaxed_in": "r²SCAN+U (U = 1 eV on Np)", "starting_structure": "a calculated one from the Alexandria database"}, "values": {"filled_shells": {"Np 6d": {"electrons_per_atom": 1.7, "centre_eV": -3.26, "lower_mark_eV": -4.2, "upper_mark_eV": -1.8}, "Np 5f": {"electrons_per_atom": 3.5, "centre_eV": -1.23, "lower_mark_eV": -2.8, "upper_mark_eV": -0.1}, "O 2p": {"electrons_per_atom": 5.0, "centre_eV": -1.86, "lower_mark_eV": -3.6, "upper_mark_eV": -0.5}}, "shares_within_0.3_eV_of_the_valence_band_top_percent": {"O 2p": 55, "Np 5f": 39, "Ca 3d": 1, "the rest": 4}, "shares_within_0.3_eV_of_the_conduction_band_bottom_percent": {"Np 5f": 86, "O 2p": 11, "Ca 3d": 1, "the rest": 2}, "shares_of_the_highest_filled_state_percent": {"Np 5f": 65, "O 2p": 32, "Np 6d": 1, "the rest": 2}, "shares_of_the_lowest_empty_state_percent": {"Np 5f": 88, "O 2p": 9, "Ca 3d": 1, "the rest": 3}, "other_spins_edge_below_the_valence_band_top_eV": 0.1, "other_spins_edge_above_the_conduction_band_bottom_eV": 0.15, "top_and_bottom_have_opposite_spins": false}, "ground_state": {"method": "r²SCAN+U", "program": "dft", "energy_above_hull_meV_per_atom": 63, "magnetic_order": "ferromagnetic"}, "notes_on_the_results": {"notes": ["The remaining notes are on the crystal's structure and ground state.", "The electrons with a U may settle in several states, and this is the lowest that a search found in this cell."]}, "run_times": {"this_property": ["r²SCAN+U single point with density of states, 2 runs (10 atoms, 6×6×6 k-mesh, 13×13×13 k-mesh for the density of states, spin-polarised): 92 s to 2.2 min each on 16 vCPUs (Intel Xeon).", "Of these, the runs added for the analysis of the shells (methods run: r²SCAN+U) used 25 vCPU-minutes.", "Of these, the runs added for the analysis of the band edges (methods run: r²SCAN+U) used 35 vCPU-minutes.", "A calculation may also rest on runs that weren't added for it."]}}